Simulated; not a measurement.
{"formula": "InBi5", "space_group": "Cmmm", "property": "relaxed structure and formation energy", "method": {"name": "r²SCAN+rVV10", "program": "dft"}, "notes": ["DFT took every step of the relaxation. No distortion of lower symmetry was looked for, except any that an order of spins or orbitals brings, so the crystal may be unstable against one.", "The hull is built from a list of measured and predicted phases of these elements, in the same method. Most of those were relaxed by a learned potential and then loosely by DFT, which in a few left the potential's cell as it was.", "Without spin–orbit coupling, which lowers free atoms of Tl, Pb, Bi and Po, the cohesive energy is too high.", "The states at the Fermi level are averaged over about 0.1 eV.", "A label such as Bi1 counts that element's sites, in the structure's order.", "The formation energy is relative to fcc In and rhombohedral Bi.", "Our list of phases has no other structure of this formula, so none was compared."], "caution": "Some of these results are doubtful; see the notes after them.", "values": {"formation_energy_eV_per_atom": 0.15, "energy_above_hull_meV_per_atom": 163, "cohesive_energy_eV_per_atom": 2.41, "band_gap_eV": 0.0, "states_at_fermi_level_per_eV_per_atom": 0.58, "unenhanced_sommerfeld_coefficient_mJ_per_K2_per_mol_of_atoms": 1.36, "density_g_per_cm3": 10.41, "volume_Å3_per_atom": 30.83, "magnetic_order": "none", "formation_energy_with_spin_orbit_eV_per_atom": 0.151, "band_gap_with_spin_orbit_eV": 0.0, "states_at_fermi_level_with_spin_orbit_per_eV_per_atom": 0.56, "dimensions_of_bonding": 3, "is_polar": false, "nearest_neighbours_Å": {"Bi–Bi": 3.3, "In–Bi": 3.34}, "neighbours": {"In": "8 Bi (4 at 3.34 and 4 at 3.69 Å)", "Bi1": "4 Bi at 3.30 Å and 4 In at 3.34 Å", "Bi2": "8 Bi (2 at 3.30, 4 at 3.40 and 2 at 3.44 Å) and 2 In at 3.69 Å", "Bi3": "8 Bi (2 at 3.37, 4 at 3.40 and 2 at 3.44 Å)"}, "lowest_mixture_of_other_formulas": [{"formula": "Bi", "share_of_atoms": 0.667}, {"formula": "InBi", "space_group": "F-43m", "share_of_atoms": 0.333, "formation_energy_eV_per_atom": -0.04, "structure_is_from": "the Materials Project"}], "energy_above_that_mixture_meV_per_atom": 163, "lower_form_from_a_second_start": {"space_group": "Cmmm", "cell": {"a": 4.333, "b": 19.063, "c": 4.629}, "sites": [["In", "2a", 0, 0, 0], ["Bi", "2c", 0.5, 0, 0.5], ["Bi", "4i", 0, 0.3693, 0], ["Bi", "4j", 0, 0.1886, 0.5]]}}, "structure": {"cell": {"a": 5.263, "b": 17.145, "c": 4.099}, "sites": [["In", "2a", 0, 0, 0], ["Bi", "2c", 0.5, 0, 0.5], ["Bi", "4i", 0, 0.3494, 0], ["Bi", "4j", 0, 0.1885, 0.5]], "relaxed_in": "r²SCAN+rVV10", "before_relaxation": {"source": "a calculated one from the Alexandria database", "space_group": "Cmmm", "cell": {"a": 5.246, "b": 17.315, "c": 4.201}, "sites": [["In", "2a", 0, 0, 0], ["Bi", "2c", 0.5, 0, 0.5], ["Bi", "4i", 0, 0.3494, 0], ["Bi", "4j", 0, 0.1851, 0.5]]}}, "notes_on_the_results": {"notes": ["The values with spin–orbit coupling rest on a further run, with no atom moved. All the others leave it out. The coupling's change in the states at the Fermi level is only rough, above all near a band's edge, since its tetrahedra aren't corrected for the bands' curvature.", "Started from a learned potential's guess instead, DFT relaxes the crystal into another form, with space group Cmmm and 31.86 Å³ per atom, which is 7 meV per atom lower, and which the energy above the hull doesn't count.", "Neighbours in that form: In has 8 Bi (4 at 3.17 and 4 at 3.30 Å) [distorted cube]. Bi1 has 4 In at 3.17 Å and 4 Bi at 3.40 Å. Bi2 has 2 In at 3.30 Å and 6 Bi (4 at 3.36 and 2 at 3.40 Å). Bi3 has 6 Bi (2 at 3.19 and 4 at 3.36 Å) [trigonal prism].", "The other values and the later notes are of the crystal, and not of that form.", "The InBi in the mixture lies 13 meV per atom below a measured form, which is in space group P4/nmm (COD 9008957).", "No moments survive from a start with parallel spins."], "on_the_method": {"known_error": "On compounds with a large volume per atom in our tests, it missed measured formation enthalpies by 0.06 eV per atom and volumes by 1.7% on average. Its competing phases and elements may have used any of our builds. Put on one zero, their energies agreed within 0.13 meV per atom in nine of ten, but about one magnetic run in fifty ended in another state."}}, "run_times": {"relaxation_and_ground_state": ["The learned potential PET-MAD, first guess at the structure, which DFT may not use (6 atoms): 12 s on 4 vCPUs (AMD EPYC).", "r²SCAN+rVV10 single point, 8 runs (6 atoms): from 7 s (160 k-points, light settings) to 17 s (48 k-points, spin-polarised) on 4 vCPUs (Intel Xeon), summing to 1.8 min.", "r²SCAN+rVV10 relaxation, 4 runs (6 atoms): from 9 s (240 k-points, 7 steps) to 22 s (480 k-points, 7 steps) on 16 vCPUs, summing to 58 s.", "r²SCAN+rVV10 relaxation, 2 runs (6 atoms, 80 k-points): 8 s (4 steps) and 9 s (6 steps) on 4 vCPUs (Intel Xeon).", "r²SCAN+rVV10 single point with band energies (6 atoms, 280 k-points, bands at 220 k-points): 5 s on 16 vCPUs (AMD EPYC).", "r²SCAN+rVV10 single point with density of states (6 atoms, 96 k-points, 768-point k-mesh for the density of states): 12 s on 4 vCPUs (Intel Xeon).", "r²SCAN+rVV10+SOC single point with density of states (6 atoms, 96 k-points, 768-point k-mesh for the density of states): 24 s on 16 vCPUs (AMD EPYC).", "Together these used 33 vCPU-minutes."]}}